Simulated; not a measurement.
{"formula": "Rb3LaNp2O9", "space_group": "P-3m1", "property": "refractive index and optical absorption", "method": {"name": "r²SCAN by independent particles, moved to HSE06's gap, without excitons, local fields, phonons or spin–orbit coupling", "program": "dft", "known_error": "We have no test on magnets, and in our tests on 54 other crystals with direct gaps over 1.2 eV, it missed the refractive index measured below the gap by 3% on average."}, "notes": ["Spin–orbit coupling, which is left out, splits a partly filled f shell, and may change the gap and this spectrum markedly.", "The onsets share the error of HSE06's gap. We have no test on such magnets, and in our tests on four magnetic dioxides of actinides HSE06 missed the measured gap by 0.3 eV on average.", "The remaining notes are on the crystal's structure and ground state.", "A partly filled 5f shell has several states in r²SCAN, and a calculation can end in one that is up to 0.1 eV per atom above the lowest, with another gap and another ranking of the magnetic orders.", "The ground state's moments on neptunium are the spins alone, without the orbital moments that spin–orbit coupling brings. The real moments on neptunium, and their order, may be quite different, or they may vanish.", "r²SCAN puts the filled 5f levels of neptunium too high and the empty ones too low, so the real gap may be much wider than r²SCAN's, as it was by 1.5 to 2 eV in our tests of three dioxides.", "With spin–orbit coupling a gap in r²SCAN is usually too narrow, so it needn't be nearer the real one than the gap without.", "r²SCAN can choose the wrong magnetic order, or give one to a crystal that really has none."], "structure": {"cell": {"a": 6.183, "c": 7.593}, "sites": [["Rb", "1a", 0, 0, 0], ["Rb", "2d", "1/3", "2/3", 0.3355], ["La", "1b", 0, 0, 0.5], ["Np", "2d", "1/3", "2/3", 0.841], ["O", "3e", 0.5, 0, 0], ["O", "6i", 0.1804, 0.8196, 0.6875]], "relaxed_in": "r²SCAN", "starting_structure": "a calculated one from the Alexandria database"}, "values": {"refractive_index_at_long_wavelengths": 2.05, "electronic_permittivity": 4.22, "refractive_index_at_589_nm": 2.12, "birefringence_at_long_wavelengths": 0.002, "birefringence_at_589_nm": 0.003, "abbe_number": 21, "onset_of_direct_absorption_at_1_per_μm_eV": 4.29, "onset_above_band_gap_eV": 0.62, "onset_of_direct_absorption_at_10_per_μm_eV": 4.39, "direct_absorption_at_589_nm_per_μm": 0, "efficiency_of_an_ideal_solar_cell_0.5_μm_thick_by_direct_absorption_percent": 0.0}, "ground_state": {"method": "r²SCAN", "program": "dft", "energy_above_hull_meV_per_atom": 22, "magnetic_order": "antiferromagnetic"}, "notes_on_the_results": {"notes": ["Every transition is moved up by 1.63 eV, which makes the least direct gap 3.66 eV, as in HSE06. That is also its band gap.", "The transition across r²SCAN's least direct gap, at Γ, is forbidden or nearly so: its Kane energy 2|p|²/m is under 0.01 eV. The first transition at that point whose mean Kane energy is 1 eV or more lies 0.85 eV higher.", "Direct absorption that is under 1 per μm, but can still matter in a thick piece, begins at the least direct gap of 3.66 eV.", "The polarisations' onsets lie close together: their spread, from where one reaches 1 per μm to where all do, is 0.01 eV.", "Up to 11 eV, the mean ε₂, smoothed by 0.1 eV, has peaks of 5.2 at 4.8 eV, 5.3 at 7.1 eV, 4.4 at 8.3 eV and 2.0 at 9.6 eV.", "In a magnet one shift for all transitions is crude, and those within an ion's own shell, which colour many such crystals, are missing. With Np, spin–orbit coupling could lower the edge by anything from almost nothing to about 1.2 eV, and no value from this spectrum is corrected for that. If p, d or f levels of Np form a band edge, spin–orbit coupling mixes them, which can brighten a weak or forbidden transition, though not one that parity forbids. r²SCAN misplaces the f levels of La and Np, so the transitions from or to them are unreliable."]}, "run_times": {"this_property": ["HSE06 single point with band energies, 2 runs (15 atoms, 36 k-points, bands at 3 k-points, spin-polarised): 1.7 to 3.1 min each on 16 vCPUs.", "PBEsol+U single point, 2 runs (15 atoms, 18 k-points, spin-polarised): 26 to 44 s each on 4 vCPUs (Intel Xeon).", "PBEsol+U search for the lowest filling of the orbitals (15 atoms, 18 k-points, spin-polarised, light settings): 86 s on 4 vCPUs (Intel Xeon).", "r²SCAN single point with independent-particle optics, 2 runs (15 atoms, 144 k-points, spin-polarised): 3.6 min (1 k-point for the optics, 59 empty bands) and 97 min (88 empty bands, k·p interpolation between the k-points) on 4 vCPUs (Intel Xeon).", "Together these used 8.2 vCPU-hours."]}}